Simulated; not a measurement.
{"material": "amorphous Si₇₅K₂₅ oxide", "nominal_atomic_percent": {"K": 9.52, "O": 61.9, "Si": 28.57}, "how_its_cells_were_made": "The learned potential PET-MAD-S 1.6 cooled 6 melts of about 101 atoms (starting temperature 4100 to 4300 K) at 90 to 95 K/ps, with its pressure corrected to DFT's, to 45% of their starting temperature, and then to 300 K in a few ps. VASP, in r²SCAN+rVV10 without spin, then relaxed each glass's atoms and volume at 0 K. Springs kept the hot anions from pairing. So fast a quench leaves more disorder than a real glass has, and the composition may really crystallise or unmix.", "cells": 6, "density": {"method": "The volume that VASP's r²SCAN+rVV10 gave after the learned potential's quench.", "known_error": "It was 4% from the measured density (root mean square) in 45 oxide glasses and dense films.", "caution": "Some of these results are doubtful; see the notes after them.", "g_per_cm3": 2.19, "notes_on_the_results": {"caution": ["In cells 4 and 6, 9.1 to 12% of the volume lies over 2.2 Å from any atom, where another cell of this glass has 3%. Such holes can put the density, the conductivity and the dielectric constants far under a dense film's."]}}, "thermal_conductivity": {"method": "Calculated by the harmonic theory of Allen and Feldman, in r²SCAN+rVV10 without spin, by our plane-wave PAW DFT code. That relaxed each cell's atoms again at its volume, to 0.003 eV/Å, and found its force constants by perturbation theory, at 500 eV and Γ. They were interpolated to 4×4×4 wavevectors, with the long-ranged forces of the Born charges. A mode's diffusivity sums its couplings to the others by the heat flux, and we gave that sum's delta function a Gaussian's standard deviation of 1.3 to 1.4 meV, which is four spacings of the lower half of the modes. The modes have Bose–Einstein statistics, and the structure is frozen at every temperature. Anharmonicity, the long free paths of sound waves, any electrons' heat and a film's interfaces are left out.", "known_error": "It usually reads low, and it failed its check on films. For about 55 bulk oxide glasses at room temperature, it gave a median 0.8 of the measured value, and 0.65 to 1.1 for eight in ten. About a quarter of those were measured as diffusivities, which we multiplied by our own heat capacities. For 19 oxide and nitride films the median was 0.8 too, but that range was 0.5 to 1.6, and it predicted the changes between one laboratory's films no better than assuming none. In–Zn and In–Ga–Zn oxides read 0.45 to 0.75, and no oxide of Hf or Zr could be checked. Other temperatures are nearly unchecked, and the cold values can be much lower still, as Si₃N₄'s was at 100 K.", "numerical_tests": "In tests on three to fourteen oxide cells each, other k-points, a higher cutoff or HSE06 moved the value at 300 K by under 2%. Twice the atoms moved Al₂O₃'s by 2%, and SiO₂'s by −1 ± 8%. VASP's force constants, with our own sum, agreed within 3% in two cells.", "cautions": ["Some of these results are doubtful; see the notes after them."], "at_300_k_w_per_m_k": 0.653, "its_standard_error_over_the_cells": 0.03, "by_cell_at_300_k_w_per_m_k": {"1": 0.728, "2": 0.735, "3": 0.619, "4": 0.662, "5": 0.606, "6": 0.568}, "thermal_diffusivity_at_300_k_mm2_per_s": 0.407, "by_temperature_w_per_m_k": {"100 K": 0.355, "150 K": 0.47, "200 K": 0.551, "250 K": 0.609, "300 K": 0.653, "400 K": 0.715, "500 K": 0.754, "600 K": 0.78}, "notes_on_the_results": {"cautions": ["In cells 1, 2 and 6, some interpolated modes away from Γ are imaginary, and are left out."]}}, "minimum_thermal_conductivity": {"method": "Cahill and Pohl's formula, for comparison, with the speeds of sound from Voigt's averages of VASP's r²SCAN+rVV10 elastic constants. For those a learned potential proposed how the ions follow a strain.", "known_error": "For about 75 oxides and nitrides, the value at 300 K was a median 1.0 times the measured one, and 0.7 to 1.6 for eight in ten. Such cells' Young's moduli average about a fifth under the measured ones, so the speeds are probably a tenth low.", "longitudinal_and_transverse_speeds_km_per_s": [4.66, 2.69], "at_300_k_w_per_m_k": 0.8, "at_high_temperature_w_per_m_k": 0.87}, "thermodynamics": {"method": "Our harmonic sums over the same r²SCAN+rVV10 modes of our DFT code, at constant volume.", "known_error": "They weren't checked against measurements. They leave out anharmonicity, expansion, the glass transition and the configurational entropy.", "heat_capacity_j_per_g_k": {"100 K": 0.31, "150 K": 0.448, "200 K": 0.56, "250 K": 0.653, "300 K": 0.731, "400 K": 0.849, "500 K": 0.928, "600 K": 0.983}, "vibrational_entropy_at_300_k_j_per_k_and_mole_of_atoms": 17.3, "zero_point_energy_mev_per_atom": 94.4}, "vibrations": {"method": "Our sums over the same harmonic r²SCAN+rVV10 modes and Allen–Feldman diffusivities of our DFT code, with the cells pooled. A participation ratio is 1 where all atoms share a mode's energy equally.", "known_error": "They weren't checked against measurements. In four cells of various glasses, VASP's wavenumbers agreed within about 5 cm⁻¹ (root mean square). So small a cell describes the lowest band poorly, and overstates a localised mode's participation ratio.", "columns": ["per cent of the modes", "their mean diffusivity in mm²/s", "per cent of the conductivity at 300 K", "their mean participation ratio at Γ", "per cent of the infrared intensity at Γ, by the Born charges of every cell"], "by_wavenumber_per_cm": {"0 to 100": [10.6, 0.605, 24.5, 0.22, 0.7], "100 to 200": [14.2, 0.534, 28.1, 0.34, 1.5], "200 to 300": [11.4, 0.404, 15.9, 0.41, 1.2], "300 to 400": [11.9, 0.364, 13.3, 0.45, 3.8], "400 to 500": [10.9, 0.307, 9.1, 0.42, 10.2], "500 to 600": [4.9, 0.199, 2.2, 0.35, 2.6], "600 to 700": [4.9, 0.255, 2.3, 0.31, 3.1], "700 to 800": [6.4, 0.207, 1.9, 0.26, 6.0], "800 to 900": [4.7, 0.108, 0.6, 0.19, 5.4], "900 to 1000": [4.2, 0.082, 0.3, 0.1, 18.6], "1000 to 1100": [8.4, 0.176, 0.9, 0.21, 31.7], "1100 to 1200": [6.5, 0.242, 0.8, 0.19, 13.2], "1200 to 1300": [1.0, 0.16, 0.1, 0.05, 2.1]}}, "dielectric_response": {"method": "Perturbation theory in r²SCAN+rVV10 by our DFT code, on a shifted 2×2×2 mesh, with the ions' part from the harmonic modes at Γ. One soft mode can dominate that part in a cell, so these are medians over every cell.", "known_error": "These weren't themselves checked against measurements. In 356 oxide cells both constants were a median 2% above those of a method in VASP, whose static constant erred by about 25% against measured oxides. That one was 1.6 to 1.8 times too high for five of nine films with much La or Zr, and only 0.4 to 0.6 of the four highest measured constants, those of Nb₂O₅, SrTa₂O₆, LaLuO₃ and a bismuth borate.", "electronic_dielectric_constant": 2.11, "static_dielectric_constant": 5.06, "mean_born_charges_e": {"K": 1.16, "O": -1.58, "Si": 3.04}}, "run_times": ["r²SCAN+rVV10 relaxation, perturbation theory with a field and Allen–Feldman sums in our DFT code, 6 runs (96 to 102 atoms): 480 to 596 s each on 16 vCPUs (AMD EPYC)."]}